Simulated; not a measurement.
{"formula": "NaMnF4", "space_group": "P2_1/c", "property": "surface energy and band edges", "of": {"face": "(1 0 -1)", "termination": "F, with F at 0.10 Å and NaMn at 1.00 Å beneath it as cut"}, "method": {"name": "r²SCAN+U (U = 1.7 eV on Mn) on a slab, with HSE06 for the band edges that are marked so", "program": "dft", "known_error": "Magnets with a gap are untested, and on ten faces of other crystals ionisation energies were on average 0.8 eV too low in r²SCAN and 0.4 eV off in HSE06, and up to 1.7 and 1.1 too low. No slab in those tests had a U."}, "notes": ["The slab was started in the crystal's magnetic order, and no other was tried at the face.", "The band edges are the crystal's own, and leave out the face's states in the gap.", "The moments are sizes, for each element's outermost atoms, however deep those lie. Each is within a sphere whose radius is about 0.4 of its atom's shortest bond, so a change in that bond at the face changes the value by that alone.", "The cut breaks 6.1 Mn–F (1.88 Å) and 6.1 Na–F (2.24 Å) bonds per nm², for the two new faces together.", "The slab is bare and stoichiometric. A learned potential (PET-OMat) chose its cut and starting positions, from which r²SCAN+U relaxed it, with its middle held. A reconstruction may have been missed.", "The remaining notes are on the crystal's structure and ground state.", "In our tests on five chlorides and bromides, the gap in r²SCAN with a U was up to 1.5 eV too narrow. We have tested no fluoride, whose gap may be several eV too narrow.", "r²SCAN+U can choose the wrong magnetic order, or give one to a crystal that really has none."], "caution": "Some of these results are doubtful; see the notes after them.", "values": {"surface_energy_J_per_m2": 0.5, "ionisation_energy_eV": 7.57, "electron_affinity_eV": 5.43, "ionisation_energy_hse06_eV": 8.64, "electron_affinity_hse06_eV": 4.73, "gap_at_face_eV": 1.7, "filled_surface_states_above_valence_top_eV": 0.2, "empty_surface_states_below_conduction_bottom_eV": 0.24, "tensile_surface_stress_averaged_over_directions_N_per_m": 0.6, "outer_atoms_move_out_from_slab_middle_A": {"F": -0.01}, "moment_within_spheres_of_topmost_atoms_μB": {"Mn": 3.21}, "their_moment_within_spheres_in_the_crystal_μB": {"Mn": 3.28}}, "structure": {"cell": {"a": 5.739, "b": 4.896, "c": 5.793, "beta": 108.79}, "sites": [["Na", "2a", 0, 0, 0], ["Mn", "2d", 0.5, 0, 0.5], ["F", "4e", 0.1943, 0.1551, 0.3854], ["F", "4e", 0.3762, 0.7331, 0.6629]], "relaxed_in": "r²SCAN+U (U = 1.7 eV on Mn)", "starting_structure": "a measured one from the Crystallography Open Database", "slab": {"atoms": 60, "thickness_A": 23.4, "surface_cell": {"a": 4.9, "b": 6.71, "gamma": 90.0}}}, "ground_state": {"method": "r²SCAN+U", "program": "dft", "energy_above_hull_meV_per_atom": 0, "magnetic_order": "ferromagnetic", "kind_of_order_is_decided_in_this_method": false}, "notes_on_the_results": {"notes": ["In HSE06 the crystal and the slab may have their open shells in different states, so its band edges are less sure.", "In the slab's middle, the orbitals that have a U started from the crystal's own filling. Near its faces they went on from a thinner slab's, which had started from that too. The free atoms were slightly shaken. Some or all of the outer Mn ions ended in another filling than the crystal's. The outer ions' other fillings weren't searched, and one may lie lower.", "The remaining notes are on the crystal's structure and ground state.", "The magnetic order is undecided, since the lowest states are too close to rank with confidence.", "The gap depends on the order: in r²SCAN+U and on the same k-points, another state, with opposed spins and no net moment, has a gap that is 0.06 eV wider."]}, "run_times": {"this_property": ["The learned potential PET-OMat, first guess at the structure, which DFT may not use (12 atoms): 7 s on 4 vCPUs (Intel Xeon).", "The learned potential PET-OMat, screening and relaxations of candidate slabs, 3 runs (at most 96 atoms): from 76 s (1 face) to 5.8 min (13 faces) on 16 vCPUs (AMD EPYC), summing to 8.8 min.", "r²SCAN+U relaxation in a fixed cell, 11 runs (spin-polarised): from 15 s (12 atoms, 90 k-points, 5 steps) to 96 s (60 atoms, 12 k-points, cell with vacuum, 6 steps) on 16 vCPUs (AMD EPYC), summing to 8.8 min.", "r²SCAN+U single point, 3 runs (12 atoms, spin-polarised): from 8 s (100 k-points) to 12 s (80 k-points) on 4 vCPUs (AMD EPYC), summing to 31 s.", "r²SCAN+U single point, 12 runs (spin-polarised, cell with vacuum): from 13 s (24 atoms, 9 k-points) to 66 s (60 atoms, 16 k-points) on 16 vCPUs (AMD EPYC), summing to 6.9 min.", "r²SCAN+U single point with band energies, 4 runs (spin-polarised, cell with vacuum): from 95 s (36 atoms, 20 k-points, bands at 38 k-points) to 2.7 min (60 atoms, 16 k-points, bands at 38 k-points) on 16 vCPUs (AMD EPYC), summing to 9.3 min.", "r²SCAN+U single point with band energies (12 atoms, 54 k-points, bands at 1 k-point, spin-polarised): 6 s on 4 vCPUs (AMD EPYC).", "HSE06 single point with band energies (12 atoms, 54 k-points, bands at 3 k-points, spin-polarised): 21 s on 16 vCPUs (AMD EPYC).", "HSE06 single point, 4 runs (spin-polarised, cell with vacuum): from 7.4 min (24 atoms, 9 k-points) to 32 min (36 atoms, 9 k-points) on 16 vCPUs (AMD EPYC), summing to 88 min.", "Together these used 33 vCPU-hours.", "These runs were for 4 cuts of its faces together."]}}